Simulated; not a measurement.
{"formula": "Cu2ZnGeS4", "space_group": "Pmn2_1", "property": "pair of antisites", "of": {"defect": "Cu and Zn on each other's sites", "charge": 0}, "method": {"name": "r²SCAN supercell, relaxed in a fixed cell", "program": "dft", "known_error": "It wasn't checked against measurement; in seven tests a larger cell changed it by up to 0.34 eV, and may change it by more where the two atoms aren't neighbours or leave their sites."}, "notes": ["Two nearby atoms of unlike elements, from among Cu, Ge and Zn, were exchanged in a supercell of 64 atoms that repeats every 11.6 Å, and all atoms were relaxed in the fixed cell.", "Only the neutral defect was calculated, though in a crystal with a gap a charged one may cost less.", "The remaining notes are on the crystal's structure and ground state.", "A real form can lie above another if it is made at high pressure or temperature. DFT can also misrank two forms, as r²SCAN puts rutile above anatase, and hcp Co above bcc.", "r²SCAN puts Cu's and Ag's filled d levels too high, so such a compound's gap is typically 0.6 to 1.1 eV too narrow, and can close."], "caution": "The crystal's structure or ground state is in some doubt; see the notes after the results.", "values": {"energy_to_exchange_two_nearby_atoms_eV": 0.19}, "structure": {"cell": {"a": 7.414, "b": 6.482, "c": 6.17}, "sites": [["Cu", "4b", 0.2492, 0.17, 0], ["Zn", "2a", 0, 0.3437, 0.4924], ["Ge", "2a", 0, 0.6672, 0.9924], ["S", "2a", 0, 0.341, 0.8723], ["S", "2a", 0, 0.678, 0.3571], ["S", "4b", 0.2441, 0.8379, 0.8686]], "relaxed_in": "r²SCAN", "starting_structure": "a calculated one from the Materials Project"}, "ground_state": {"method": "r²SCAN", "program": "dft", "energy_above_hull_meV_per_atom": 6, "magnetic_order": "none"}, "notes_on_the_results": {"notes": ["The cheapest pair is Cu–Zn (3.66 Å), whose exchange takes 0.19 eV.", "The mean distance to the atoms that were nearest to each site goes from 2.29 to 2.34 Å with Zn on Cu's site (4 S) and from 2.35 to 2.30 Å with Cu on Zn's site (4 S).", "The crystal's gap in r²SCAN is 0.91 eV, and the swap leaves no level deep in it, and no free electrons or holes.", "A learned potential (PET-OMat) gave DFT its first guesses, and found no other low minimum by pushing the atoms around this pair, leaving aside any in which it goes back. Also relaxed: Cu–Zn (3.81 Å), 0.03 eV higher; Cu–Zn (3.73 Å), 0.04 eV higher. Further pairs were relaxed only with that potential, which puts Ge–Zn (3.73 Å), Ge–Zn (3.71 Å), Cu–Ge (3.79 Å) and 2 more higher, though it can misrank them.", "The remaining notes are on the crystal's structure and ground state.", "The crystal lies 6 meV per atom above another structure of this formula, one from our own calculations in space group I-4."]}, "run_times": {"this_property": ["The learned potential PET-OMat, relaxations of a supercell with an antisite pair (64 atoms, 8 defect positions): 25 s on 16 vCPUs (Intel Xeon).", "r²SCAN relaxation in a fixed cell, 4 runs (64 atoms, 2×2×2 k-mesh, 4 steps): 33 to 44 s each on 16 vCPUs (AMD EPYC), summing to 2.6 min.", "r²SCAN single point, 9 runs (64 atoms): from 51 s (2×2×2 k-mesh, spin-polarised) to 2.4 min (45 k-points) on 16 vCPUs (AMD EPYC), summing to 13 min.", "r²SCAN single point, 2 runs (16 atoms): 18 s (32 k-points) and 54 s (180 k-points) on 4 vCPUs (AMD EPYC).", "Together these used 4.3 vCPU-hours.", "Its runs, timed or not, include those on the perfect crystal."]}}